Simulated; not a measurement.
{"formula": "Rb2CdGeI6", "space_group": "R-3", "property": "electric field gradients and quadrupole couplings", "method": {"name": "r²SCAN+rVV10", "program": "dft", "known_error": "In our tests on 74 crystals, 83 quadrupole couplings of various elements lay typically 10% from the measured ones, and within 25% four times in five, though small ones can be far off."}, "notes": ["The gradients are for atoms at rest. Vzz is the tensor's principal value of largest size. A coupling is the size of eQVzz/h, for the isotope's tabulated quadrupole moment Q (Stone, IAEA, INDC(NDS)-0833, 2021).", "Spin–orbit coupling is left out, which can move the gradients at and beside I. In our tests it moved some heavy elements' by next to nothing, and Bi's in Bi₂Se₃ by over half.", "The remaining notes are on the crystal's structure and ground state.", "The gap of a halide in r²SCAN+rVV10 is typically 25 to 35% too narrow, by our tests."], "structure": {"cell": {"a": 8.356, "c": 19.758}, "sites": [["Rb", "6c", 0, 0, 0.2502], ["Cd", "3a", 0, 0, 0], ["Ge", "3b", 0, 0, 0.5], ["I", "18f", 0.0005, 0.435, 0.2499]], "relaxed_in": "r²SCAN+rVV10", "starting_structure": "a calculated one from the Alexandria database"}, "values": {"sites": {"Rb": {"Vzz_1e21_V_per_m2": 1.68, "asymmetry": 0.0, "isotope": "87Rb", "quadrupole_coupling_size_MHz": 5.42, "highest_NQR_line_MHz": 2.71}, "Cd": {"Vzz_1e21_V_per_m2": 0.86, "asymmetry": 0.0}, "Ge": {"Vzz_1e21_V_per_m2": 0.35, "asymmetry": 0.0, "isotope": "73Ge", "quadrupole_coupling_size_MHz": 1.64, "highest_NQR_line_MHz": 0.274}, "I": {"Vzz_1e21_V_per_m2": 42.3, "asymmetry": 0.05, "Vzz_axis": "along its bonds to Cd and Ge", "isotope": "127I", "quadrupole_coupling_size_MHz": 704, "highest_NQR_line_MHz": 211}}}, "ground_state": {"method": "r²SCAN+rVV10", "program": "dft", "energy_above_hull_meV_per_atom": 48, "magnetic_order": "none"}, "notes_on_the_results": {"notes": ["Among the atoms of I, Vzz lies along 3 different directions.", "By Löwdin's projections, I's p orbital along the axis of Vzz holds 1.63 electrons, and the two across it 1.93 each on average. These counts move charge from anions to cations, so they compare only between sites with like neighbours, and to about 0.03 electron. In our tests such counts followed large changes of a gradient, but not always those of about 10%.", "The remaining notes are on the crystal's structure and ground state.", "The crystal's relaxation began in space group R3 with 10 atoms in the primitive cell, and ended within 0.03 Å of the higher symmetry of space group R-3."]}, "run_times": {"this_property": ["r²SCAN+rVV10 single point with electric field gradients (10 atoms, 98 k-points): 54 s on 4 vCPUs (Intel Xeon).", "r²SCAN+rVV10 single point (10 atoms, 98 k-points): 2.1 min on 4 vCPUs (Intel Xeon).", "Together these used 12 vCPU-minutes."]}}